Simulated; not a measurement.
{"formula": "La2O2Se", "space_group": "P-3m1", "property": "point defect", "of": {"defect": "interstitial Se"}, "method": {"name": "HSE06 supercell at one k-point, with the atoms held where r²SCAN left them after a search in PBEsol, and corrected for its size", "program": "VASP 6.6.1, with our DFT code for the band gap and the permittivities, and pydefect 0.10.1 for the correction", "known_error": "This sort of defect wasn't checked systematically, but donors' levels deeper than 0.1 eV were 0.3 eV from measured ones on average, and anion vacancies' 0.5 eV; it binds localised holes less deeply than our study in r²SCAN, by up to 2 eV in the widest gaps."}, "notes": ["Charges from +2 to −2 were calculated, in a supercell of 50 atoms whose images lie 10.1 Å apart. There, at one mean-value k-point, away from Γ, VASP relaxed 22 defect structures with PBEsol, and then, with r²SCAN, the best at each charge that the defect held. A relaxation stops, often at its first step in the second functional, once it is predicted to gain under 4 meV more in the first or 8 meV in the second, and that gain is counted. One that runs out of steps may have up to 50 meV left. The size correction (after Kumagai and Oba) uses a static permittivity of 15.7 to 16.2 by axis.", "Only its likeliest places were calculated, so a lower one may have been missed. Only the nearest neighbours are listed, so longer bonds may be left out.", "The remaining notes are on the crystal's structure and ground state.", "The gap in r²SCAN is typically 20 to 30% too narrow, by our tests."], "caution": "Some of these results are doubtful; see the notes after them.", "structure": {"cell": {"a": 4.093, "c": 7.172}, "sites": [["La", "2d", "1/3", "2/3", 0.2885], ["O", "2d", "1/3", "2/3", 0.6236], ["Se", "1a", 0, 0, 0]], "relaxed_in": "r²SCAN", "starting_structure": "a measured one from the Crystallography Open Database"}, "values": {"host_band_gap_eV": 3.38, "stable_charges": null, "transition_levels": [{"charges": "+2/0", "above_valence_band_eV": null, "below_conduction_band_eV": null}, {"charges": "0/-2", "above_valence_band_eV": 1.52, "below_conduction_band_eV": 1.86}]}, "ground_state": {"method": "r²SCAN", "program": "our DFT code", "energy_above_hull_meV_per_atom": 0, "magnetic_order": "none"}, "notes_on_the_results": {"notes": ["VASP then ran HSE06 on five of the defect's structures and on the perfect cell, with the atoms held. Those are the states that were stable in r²SCAN or might become so, and the hybrid hasn't tested any other charge. The valence-band top is the perfect cell's highest level, moved by r²SCAN's step from its k-point to the true top, and the gap of 3.4 eV is HSE06's by our DFT code.", "As the Fermi level rises through the gap, the defect's charge seems to go from +2 to 0, then −2. (+2/0) isn't settled: at a charge of +1, its electron might trap itself in so polar a crystal, and no distortion that would trap it was calculated. Whatever that state's energy, the charges +2 and 0 cross 0.73 eV above the valence-band top and 2.65 eV below the conduction-band bottom. The charge of 0 may not be stable at all, since the state at a charge of +1 may lie lower. (0/−2) lies 1.52 eV above the valence-band top and 1.86 eV below the conduction-band bottom. It takes more than one electron at once (negative U), and there the charge −1 lies 0.38 eV higher.", "Counting from the valence-band top, the study from r²SCAN's energies, in the same gap, has (+2/0) unsettled at 0.73 eV; (0/−1) at 1.37 eV; (−1/−2) at 1.37 eV. That study's energy at a charge of −1 isn't plain r²SCAN's, whose self-interaction tends to spread a carrier. The trapped hole's energy is taken from its orbital, as calculated in the same structure without that carrier.", "At a charge of −2, it has 6 O at 2.81 Å, 6 La at 2.83 Å and 2 Se at 3.59 Å. At a charge of 0, it has 1 Se at 2.29 Å, and one Se atom has moved 1.1 Å away from it. At a charge of +2, it has 3 Se at 2.42 to 2.54 Å, 1 La at 2.78 Å and 1 O at 2.83 Å.", "With self-interaction taken out, the study in r²SCAN traps a hole 1.37 eV from the valence-band top, at a charge of −1. Methods can differ by half an eV or more on such a carrier, even on one structure.", "Much of the conduction-band bottom lies on La, whose 4f levels r²SCAN misplaces, so the defect's levels are less sure than usual.", "HSE06 often makes so wide a gap too narrow, by a few tenths of an eV or, in the widest, by over 2 eV, so levels may lie further from one edge or both than is given, and one just inside the true gap may be missed."]}, "run_times": {"this_property": ["Our DFT code, r²SCAN single point (5 atoms, 144 k-points): 4 s on 4 vCPUs (Intel Xeon 6975P-C).", "Our DFT code, HSE06 single point (5 atoms, 144 k-points): 18 s on 16 vCPUs (AMD EPYC).", "Our DFT code, r²SCAN single point with band energies (5 atoms, 196 k-points, bands at 4 k-points): 6 s on 4 vCPUs (Intel Xeon Platinum 8375C).", "Our DFT code, r²SCAN DFPT Γ-point phonons, permittivity and Born charges with their ground state (5 atoms, 196 k-points, further k-points of its own for the field's response): 12 s on 16 vCPUs (AMD EPYC).", "pydefect, finite-size charge corrections, 27 runs: 2 to 4 s each on 4 vCPUs, summing to 61 s.", "Its runs, timed or not, include those on the perfect crystal, and the semilocal search for the defect's structures."]}}